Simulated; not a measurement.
{"conductor": "RuAl (CsCl type)", "space_group": "Pm-3m (221)", "shape": "a free-standing (110) film", "atoms_in_the_bare_cut's_repeat": "Al3Ru3", "cover_on_the_upper_face": "O", "nominal_thickness_nm_at_r²SCAN's_lattice": 0.63, "series": ["The (110) films of RuAl (CsCl type), with O on the upper face", "Covers on the 0.63 nm (110) film of RuAl (CsCl type)"], "about": "The ballistic conductance counts the channels that are open along the current, with the atoms at rest. It's the most that this perfect periodic structure could pass, with ideal contacts, and isn't a resistivity: a real line conducts far less once it's longer than a mean free path, and roughness can scatter its surface's states most.", "method": "Plane-wave PAW DFT in VASP, in r²SCAN, PBEsol and RPBE, at 450 eV, with the datasets O, Al and Ru_pv, about 13 Å of vacuum and no dipole correction. The structure is r²SCAN's, and in PBEsol and RPBE it's scaled evenly to that method's own bulk volume, without being relaxed again. The self-consistent run, which gives the work function, has a Gaussian smearing of 0.06 eV, and k-points that span 60 Å or more. In its fixed potential we took the bands and their slopes at 1504 k-points in r²SCAN, on a mesh that is 3 times as fine near the Fermi level. Our own script then continued each level linearly across its cell of that mesh, found the chemical potential at 300 K, and averaged the number of open channels over the electrons' energies. The bulk's values are calculated likewise, along the same direction. The nominal thickness is that of a layer that holds the conductor's atoms at the bulk's mean volume for an atom. The adsorption energy is over the bare film and half of a molecule of O2, at 0 K and with no zero-point energy, so a negative one binds. 1 fΩ m² is 10⁻¹⁵ Ω m², and one quantum is 77.5 µS.", "structure_found_by": "It's a flat cut through the crystal. It keeps r²SCAN's bulk lattice along its plane, in the shortest repeat. PBEsol relaxed all its atoms, both as cut and from a shaken start with no symmetry. The shaken one ended no lower, to within 4 meV, so r²SCAN then relaxed the other. Longer repeats and other packings weren't searched, so it needn't be the lowest form, and a real film might reconstruct or break up. One O atom in each repeat was then set on the upper face at 6 places in turn, and the whole film was shaken and relaxed in PBEsol. Those ended up to 1.80 eV apart, and r²SCAN relaxed the lowest, in any symmetry that it nearly had and that cost it no energy. It did the same for the next that was over 0.02 eV higher, and this is the lower of the two. Other coverages, other orders and starts beneath the face weren't tried. The cover has one atom in each repeat of the bare film, or 7.9 per nm². It's perfectly ordered, so it changes the bands but scatters nothing. Its atoms lie 3.0 Å apart, in rows that are 4.2 Å apart and run at 0° to [001] and 90° to [1-10]. r²SCAN's relaxation has 0.1 eV of smearing, and k-points that span 40 Å or more. With those it also tried a start with parallel moments and one with mixed signs. The cell is 0.017 eV lower with moments, so it was relaxed again with them, and the other methods start from those. Each method's final run also started from larger moments, whose state is taken, with no further relaxation, if it's over 3 meV lower. Another magnetic order may be lower still.", "tests": "Our sums gave free electrons' exact conductance within 1% in one, two and three dimensions, but they can miscount at a node or a small gap, usually upwards, unless the mesh there is very fine. Several metals' bulk conductances are within about 1% of those that a second code, our DFT code, gave by another method, and CoSi's and CuAl2's within 3%. A finer mesh moved most tested bulks' by at most about 1%. In seven films, of Cu, Ru, Mo, NiAl, MoP, CoSi and NbAs, a cutoff of 600 eV, 5 Å more vacuum, denser k-points or a finer mesh for the bands moved r²SCAN's conductance by at most 1.1%, its excess energy by 0.4% and its work function by 0.03 eV (0.7%). ", "lab_check": "The conductance hasn't been checked against measurements. The work functions missed our check, on 24 clean faces of ten elements, in films of 1.5 nm or more, against Derry, Kern and Worth's recommended values (as arXiv:1902.07811 quotes them). On average r²SCAN's were 0.28 eV (5.9%) off, PBEsol's 0.20 eV (4.2%) and RPBE's 0.41 eV (8.7%), mostly too low, where our mark was 5%. Their changes between faces were 38 to 43% off, against a mark of 35%, though about 89% had the right sign.", "doubts": ["Some of these results are doubtful; see the notes after them."], "results": {"r²SCAN": {"ballistic_conductance_along": {"[001]": {"in_quanta_of_2e2_over_h_per_nm_of_width": 8.25, "per_area_of_the_cross_section_per_fOhm_m2": 1.01, "the_bulk's_per_fOhm_m2": 1.27, "over_the_bulk's": 0.797, "over_the_bare_film's": 0.989, "quanta_with_the_chemical_potential_shifted_by_eV": {"-0.2": 9.56, "-0.1": 8.72, "+0.1": 8.32, "+0.2": 7.36}, "percent_in_the_up_spin": 39, "conductivity_over_the_bulk's_if_all_states_had_one_lifetime": 0.619}, "[1-10]": {"in_quanta_of_2e2_over_h_per_nm_of_width": 5.45, "per_area_of_the_cross_section_per_fOhm_m2": 0.667, "the_bulk's_per_fOhm_m2": 1.36, "over_the_bulk's": 0.49, "over_the_bare_film's": 0.785, "quanta_with_the_chemical_potential_shifted_by_eV": {"-0.2": 5.34, "-0.1": 5.31, "+0.1": 5.39, "+0.2": 5.05}, "percent_in_the_up_spin": 36, "conductivity_over_the_bulk's_if_all_states_had_one_lifetime": 0.335}}, "density_of_states_at_the_chemical_potential_per_eV_and_atom_of_the_conductor": 0.68, "the_bulk's_density_of_states": 0.773, "mean_of_the_two_faces'_work_functions_eV": 5.35, "adsorption_energy_eV_per_atom": -3.29, "moments_in_the_atoms'_spheres_muB": {"least": -0.13, "most": 0.61, "sum": 0.9}}, "PBEsol": {"lengths_scaled_by": 0.9978, "ballistic_conductance_along": {"[001]": {"in_quanta_of_2e2_over_h_per_nm_of_width": 10.0, "per_area_of_the_cross_section_per_fOhm_m2": 1.23, "the_bulk's_per_fOhm_m2": 1.28, "over_the_bulk's": 0.958, "over_the_bare_film's": 1.14, "quanta_with_the_chemical_potential_shifted_by_eV": {"-0.2": 11.2, "-0.1": 10.8, "+0.1": 8.97, "+0.2": 8.07}, "conductivity_over_the_bulk's_if_all_states_had_one_lifetime": 0.679}, "[1-10]": {"in_quanta_of_2e2_over_h_per_nm_of_width": 6.66, "per_area_of_the_cross_section_per_fOhm_m2": 0.817, "the_bulk's_per_fOhm_m2": 1.37, "over_the_bulk's": 0.596, "over_the_bare_film's": 0.9, "quanta_with_the_chemical_potential_shifted_by_eV": {"-0.2": 6.69, "-0.1": 6.96, "+0.1": 6.19, "+0.2": 5.43}, "conductivity_over_the_bulk's_if_all_states_had_one_lifetime": 0.335}}, "density_of_states_at_the_chemical_potential_per_eV_and_atom_of_the_conductor": 1.02, "the_bulk's_density_of_states": 0.794, "mean_of_the_two_faces'_work_functions_eV": 5.35, "adsorption_energy_eV_per_atom": -3.21, "moments_in_the_atoms'_spheres_muB": "none"}, "RPBE": {"lengths_scaled_by": 1.0125, "ballistic_conductance_along": {"[001]": {"in_quanta_of_2e2_over_h_per_nm_of_width": 9.92, "per_area_of_the_cross_section_per_fOhm_m2": 1.2, "the_bulk's_per_fOhm_m2": 1.24, "over_the_bulk's": 0.967, "over_the_bare_film's": 1.15, "quanta_with_the_chemical_potential_shifted_by_eV": {"-0.2": 11.0, "-0.1": 10.7, "+0.1": 8.65, "+0.2": 7.57}, "conductivity_over_the_bulk's_if_all_states_had_one_lifetime": 0.675}, "[1-10]": {"in_quanta_of_2e2_over_h_per_nm_of_width": 6.59, "per_area_of_the_cross_section_per_fOhm_m2": 0.796, "the_bulk's_per_fOhm_m2": 1.33, "over_the_bulk's": 0.6, "over_the_bare_film's": 0.917, "quanta_with_the_chemical_potential_shifted_by_eV": {"-0.2": 6.5, "-0.1": 6.93, "+0.1": 5.98, "+0.2": 4.95}, "conductivity_over_the_bulk's_if_all_states_had_one_lifetime": 0.34}}, "density_of_states_at_the_chemical_potential_per_eV_and_atom_of_the_conductor": 1.1, "the_bulk's_density_of_states": 0.855, "mean_of_the_two_faces'_work_functions_eV": 5.15, "adsorption_energy_eV_per_atom": -2.8, "moments_in_the_atoms'_spheres_muB": "none"}}, "agreement_on_the_conductance_per_area": {"[001]": {"range_across_methods_as_percent_of_their_mean": 19, "it_is": "below the bulk's in every method"}, "[1-10]": {"range_across_methods_as_percent_of_their_mean": 20, "it_is": "below the bulk's in every method"}}, "inside_the_film": {"about": "In r²SCAN. The shares of the conductance along [001] weigh each state by its projections on the atoms' spheres, which favour d orbitals.", "layers": 3, "spacings_of_the_top_layers_in_the_bulk_and_here_A": [[2.109, 2.162], [2.109, 2.086]], "the_cover": {"atoms_per_nm2": 7.9, "height_over_the_conductor's_highest_atom_A": 0.89, "bonds_within_1.25_times_its_shortest_A": {"Al": [1.8, 1.8], "Ru": [2.18]}, "percent_of_the_conductance": 1.9}, "percent_of_the_conductance_by_layer_from_the_top": [["AlRu", 32.3], ["AlRu", 37.3], ["AlRu", 28.5]]}, "structure_in_r²SCAN": {"repeat_A": [[2.983, 0.0, 0.0], [0.0, 4.2186, 0.0]], "currents'_directions": {"[001]": [1.0, 0.0, 0.0], "[1-10]": [0.0, 1.0, 0.0]}, "atoms_A": [["Al", 1.566, 2.169, 7.555], ["Ru", 0.074, 0.061, 7.454], ["Al", 1.566, 0.066, 9.473], ["Ru", 0.074, 2.134, 9.707], ["Al", 1.566, 1.896, 12.001], ["Ru", 0.074, -0.189, 11.503], ["O", 0.074, 2.349, 12.891]], "their_moments_muB": [0.0, -0.1, -0.01, 0.42, -0.01, 0.57, 0.0]}, "notes_on_the_results": {"doubts": ["It has moments in r²SCAN, unlike the bulk in these runs. r²SCAN tends to overestimate a metal's moments, so they may be too large or spurious.", "The methods differ by over half on the largest moment, which is part of their spread."]}, "run_times": ["r²SCAN relaxation of a bulk crystal, in VASP (2 atoms): 20 s on 16 vCPUs (AMD EPYC).", "r²SCAN bands of a bulk crystal, in VASP (2 atoms): 431 s on 16 vCPUs (Intel Xeon).", "PBEsol relaxation of a bulk crystal, in VASP, 2 runs (2 atoms): 6 to 12 s each on 16 vCPUs (AMD EPYC, Intel Xeon).", "PBEsol bands of a bulk crystal, in VASP (2 atoms): 132 s on 16 vCPUs (Intel Xeon).", "RPBE relaxation of a bulk crystal, in VASP, 2 runs (2 atoms): 7 to 16 s each on 16 vCPUs (AMD EPYC).", "RPBE bands of a bulk crystal, in VASP (2 atoms): 176 s on 16 vCPUs (Intel Xeon).", "PBEsol relaxation of a film, in VASP, 10 runs (6 to 7 atoms): 52 to 536 s each on 16 vCPUs (AMD EPYC, Intel Xeon).", "r²SCAN relaxation of a film, in VASP, 4 runs (6 to 7 atoms): 304 to 639 s each on 16 vCPUs (AMD EPYC).", "r²SCAN single point of a film, in VASP, 8 runs (6 to 7 atoms): 250 to 881 s each on 16 vCPUs (AMD EPYC).", "r²SCAN bands of a film, in VASP, 2 runs (6 to 7 atoms): 3,534 to 5,173 s each on 16 vCPUs (AMD EPYC).", "r²SCAN single point of a bulk crystal, in VASP (2 atoms): 220 s on 16 vCPUs (AMD EPYC).", "PBEsol bands of a film, in VASP, 2 runs (6 to 7 atoms): 1,312 to 2,690 s each on 16 vCPUs (AMD EPYC).", "PBEsol single point of a bulk crystal, in VASP (2 atoms): 42 s on 16 vCPUs (AMD EPYC).", "RPBE bands of a film, in VASP, 2 runs (6 to 7 atoms): 1,007 to 4,221 s each on 16 vCPUs (AMD EPYC).", "RPBE single point of a bulk crystal, in VASP (2 atoms): 80 s on 16 vCPUs (AMD EPYC).", "r²SCAN relaxation of a molecule, in VASP, 2 runs (2 atoms): 24 to 63 s each on 16 vCPUs (AMD EPYC).", "r²SCAN single point of a molecule, in VASP (2 atoms): 34 s on 16 vCPUs (AMD EPYC).", "PBEsol single point of a film, in VASP, 2 runs (6 to 7 atoms): 82 to 224 s each on 16 vCPUs (AMD EPYC, Intel Xeon).", "PBEsol relaxation of a molecule, in VASP, 2 runs (2 atoms): 14 to 30 s each on 16 vCPUs (AMD EPYC).", "PBEsol single point of a molecule, in VASP (2 atoms): 14 s on 16 vCPUs (AMD EPYC).", "RPBE single point of a film, in VASP, 2 runs (6 to 7 atoms): 88 to 199 s each on 16 vCPUs (AMD EPYC, Intel Xeon).", "RPBE relaxation of a molecule, in VASP, 2 runs (2 atoms): 17 to 28 s each on 16 vCPUs (AMD EPYC).", "RPBE single point of a molecule, in VASP (2 atoms): 13 s on 16 vCPUs (AMD EPYC)."]}